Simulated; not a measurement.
{"formula": "Ca3Ti2Si4O14", "space_group": "C2/c", "property": "refractive index and optical absorption", "method": {"name": "r²SCAN+U by independent particles, moved to HSE06's gap, without excitons, local fields, phonons or spin–orbit coupling", "program": "dft", "known_error": "We have no test on magnets, and in our tests on 54 other crystals with direct gaps over 1.2 eV, it missed the refractive index measured below the gap by 3% on average."}, "notes": ["In a magnet one shift for all transitions is crude, and those within an ion's own shell, which colour many such crystals, are missing.", "The onsets share the error of HSE06's gap. In our tests on seven magnetic oxides of Ti or V, HSE06's gap was 0.9 to 2.2 eV wider than the measured one.", "The remaining notes are on the crystal's structure and ground state.", "r²SCAN+U can choose the wrong magnetic order, or give one to a crystal that really has none.", "A U can give moments to a compound with one d electron that really has none, as it does the metal SrVO₃, and VO₂, whose ions really pair."], "caution": "The crystal's structure or ground state is in some doubt; see the notes after the results.", "values": {"refractive_index_at_long_wavelengths": 1.76, "electronic_permittivity": 3.09, "refractive_index_at_589_nm": 1.79, "refractive_index_at_589_nm_by_polarisation": {"nearly perpendicular to the bc plane": 1.75, "along b": 1.77, "at 9° from c": 1.85}, "birefringence_at_long_wavelengths": 0.074, "birefringence_at_589_nm": 0.104, "abbe_number": null, "onset_of_direct_absorption_at_1_per_μm_eV": 2.58, "onset_above_band_gap_eV": 0.01, "onset_of_direct_absorption_at_10_per_μm_eV": 5.61, "direct_absorption_at_589_nm_per_μm": 0, "efficiency_of_an_ideal_solar_cell_0.5_μm_thick_by_direct_absorption_percent": 7.3}, "structure": {"cell": {"a": 17.005, "b": 7.718, "c": 10.076, "beta": 123.73}, "sites": [["Ca", "4e", 0, 0.3379, 0.25], ["Ca", "8f", 0.2001, 0.0359, 0.4636], ["Ti", "4a", 0, 0, 0], ["Ti", "4e", 0, 0.7902, 0.25], ["Si", "8f", 0.1275, 0.3478, 0.6459], ["Si", "8f", 0.1769, 0.288, 0.1526], ["O", "8f", 0.0531, 0.4127, 0.6856], ["O", "8f", 0.0709, 0.0269, 0.726], ["O", "8f", 0.0886, 0.2089, 0.5025], ["O", "8f", 0.0996, 0.1705, 0.0045], ["O", "8f", 0.1687, 0.49, 0.091], ["O", "8f", 0.1823, 0.2868, 0.3158], ["O", "8f", 0.2223, 0.282, 0.8187]], "relaxed_in": "r²SCAN+U (U = 1.4 eV on Ti)", "starting_structure": "a calculated one from the Materials Project"}, "ground_state": {"method": "r²SCAN+U", "program": "dft", "energy_above_hull_meV_per_atom": 54, "magnetic_order": "ferromagnetic", "kind_of_order_is_decided_in_this_method": false}, "notes_on_the_results": {"notes": ["Every transition is moved up by 1.00 eV, which makes the least direct gap 2.57 eV, as in HSE06. That is also its band gap.", "The transition across r²SCAN+U's least direct gap, at Γ, is weak: its Kane energy 2|p|²/m is 0.06 eV, as a mean over polarisations. No transition at that point up to 3.0 eV higher has a mean Kane energy of 1 eV.", "Some polarisation reaches 1 per μm at 2.57 eV, and each has done so by 5.06 eV. But they don't all reach it at once until 5.27 eV.", "Up to 10 eV, the mean ε₂, smoothed by 0.1 eV, has peaks of 0.28 at 3.5 eV, 0.34 at 5.6 eV and 1.5 at 7.2 eV.", "The mean index rises by 0.0827 from 656 to 486 nm, for an Abbe number of 9.6, which doesn't count, since the crystal absorbs at or near those wavelengths.", "Sunlight (AM1.5G) offers 5.4 mA/cm² above the band gap of 2.57 eV, of which a film 500 nm thick on a mirror, with no reflection at its front, absorbs 3.5. With only the radiative loss of a perfect absorber with that gap, a film's efficiency would be 7.3%.", "The remaining notes are on the crystal's structure and ground state.", "The magnetic order is undecided, since the lowest states are too close to rank with confidence."]}, "run_times": {"this_property": ["HSE06 single point with band energies (46 atoms, 16 k-points, bands at 3 k-points, spin-polarised): 1.7 min on 32 vCPUs (AMD EPYC).", "r²SCAN+U single point with independent-particle optics (46 atoms, 72 k-points, 36-point k-mesh for the optics, 330 bands, k·p interpolation between the k-points, spin-polarised): 2.0 min on 16 vCPUs (AMD EPYC).", "r²SCAN+U single point with independent-particle optics (46 atoms, 72 k-points, 1 k-point for the optics, 113 empty bands, spin-polarised): 2.6 min on 16 vCPUs (AMD EPYC).", "Together these used 2.1 vCPU-hours."]}}